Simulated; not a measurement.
{"formula": "MnNiP6", "space_group": "C2/m", "property": "band gap", "method": {"name": "HSE06, without phonons or spin–orbit coupling", "program": "dft", "known_error": "In our tests HSE06 closed several narrow gaps, of up to 0.3 eV, and an optical one of 0.75 eV. A zero can also be false where the real crystal has a lower symmetry."}, "notes": ["The run keeps the crystal's symmetry, so it could miss a gap that needs orbitals or charges to order.", "The remaining notes are on the crystal's structure and ground state.", "r²SCAN can give a metal moments that are too large, or that the real one lacks, and can choose the wrong order."], "values": {"band_gap_eV": 0.0}, "structure": {"cell": {"a": 10.986, "b": 7.795, "c": 7.808, "beta": 134.45}, "sites": [["Mn", "4e", 0.25, 0.25, 0], ["Ni", "4f", 0.25, 0.25, 0.5], ["P", "4i", 0.149, 0, 0.5047], ["P", "4i", 0.1459, 0, 0.7904], ["P", "8j", 0.002, 0.3561, 0.6503], ["P", "8j", 0.1434, 0.1491, 0.1398]], "relaxed_in": "r²SCAN", "starting_structure": "a calculated one from the Alexandria database"}, "ground_state": {"method": "r²SCAN", "program": "dft", "energy_above_hull_meV_per_atom": 41, "band_gap_eV": 0.0, "magnetic_order": "ferromagnetic"}, "notes_on_the_results": {"notes": ["Neither spin has a gap at the Fermi level in HSE06."]}, "run_times": {"this_property": ["HSE06 single point with band energies (16 atoms, 4×4×4 k-mesh, bands at 7 k-points, spin-polarised): 1.8 min on 16 vCPUs (AMD EPYC).", "HSE06 single point (16 atoms, 4×4×4 k-mesh, spin-polarised): 88 s on 16 vCPUs (AMD EPYC).", "Together these used 51 vCPU-minutes."]}}